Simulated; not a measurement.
{"formula": "Ti3RuSe6", "space_group": "R-3", "property": "band gap", "method": {"name": "HSE06, without phonons or spin–orbit coupling", "program": "dft", "known_error": "We have no test on such magnets, and in our tests on 44 magnetic insulators of 3d metals HSE06 missed the measured gap by 0.7 eV on average."}, "notes": ["The least direct gap is taken within one spin.", "In our tests on eight semiconductors of Ru or Ir, HSE06's gaps were 0.3 eV wider than measured on average, and r²SCAN's were the nearer in six.", "HSE06's band edges were sought on its k-mesh, at points where the ground state's bands lie at or near their edges, and where its own levels pointed to a narrower gap. So a place that symmetry doesn't fix is usually taken from those bands, and is only rough.", "An atomic sphere holds only a third to three quarters of a 4d or 5d ion's spin.", "Coordinates of k are in the reciprocal axes of the conventional cell."], "caution": "Some of these results are doubtful; see the notes after them.", "structure": {"cell": {"a": 6.182, "c": 17.818}, "sites": [["Ti", "3a", 0, 0, 0], ["Ti", "6c", 0, 0, 0.3328], ["Ru", "3b", 0, 0, 0.5], ["Se", "18f", 0.001, 0.3349, 0.5804]], "relaxed_in": "r²SCAN", "starting_structure": "a calculated one from the Alexandria database"}, "values": {"band_gap_eV": 0.16, "gap_type": "indirect", "valence_top_at": "near k = (0.1, 0.38, 1)", "conduction_bottom_at": "near k = (0.35, 0.31, 0.28)", "least_direct_gap_eV": 0.26, "least_direct_gap_at": "near k = (0.35, 0.29, 0.31)", "sizes_of_the_largest_moments_within_atomic_spheres_μB": {"Ti": 0.76, "Ru": 0.11}}, "ground_state": {"method": "r²SCAN", "program": "dft", "energy_above_hull_meV_per_atom": 34, "band_gap_eV": 0.0, "magnetic_order": "ferromagnetic", "kind_of_order_is_decided_in_this_method": false}, "notes_on_the_results": {"notes": ["At their nearest, the two edges' k-points lie 0.28 Å⁻¹ apart.", "Both edges belong to the majority spin.", "HSE06's state is the lower of two that were found with the d or f orbitals filled differently, by 16 meV per atom.", "HSE06's run for the gap ends with other moments than the ground state's: the net moment per formula unit goes from 0.82 to 2.00 μB.", "HSE06 can hold up moments and open a false gap in a compound of a 4d or 5d metal that is really a metal, as many ruthenates and molybdates are.", "The remaining notes are on the crystal's structure and ground state.", "The magnetic order is undecided, since the lowest states are too close to rank with confidence. DFT often gives a metal weak moments that the real one lacks, so this one's may not be real."]}, "run_times": {"this_property": ["HSE06 single point with band energies, 7 runs (10 atoms, 98 k-points, spin-polarised): from 1.7 min (bands at 8 k-points) to 5.4 min (bands at 19 k-points) on 16 vCPUs (AMD EPYC), summing to 32 min.", "PBEsol+U single point, 4 runs (10 atoms, 16 k-points, spin-polarised): 7 to 19 s each on 4 vCPUs (AMD EPYC), summing to 51 s.", "PBEsol+U search for the lowest filling of the orbitals (10 atoms, 16 k-points, spin-polarised, light settings): 3.8 min on 4 vCPUs (AMD EPYC).", "PBEsol+U single point, 4 runs (10 atoms, 16 k-points, spin-polarised): 33 s to 2.2 min each on 4 vCPUs (AMD EPYC), summing to 4.3 min.", "Together these used 9.2 vCPU-hours."]}}